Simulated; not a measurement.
{"formula": "Ca2TaWO6", "space_group": "P2_1/c", "property": "infrared spectrum", "method": {"name": "r²SCAN+U (U = 3 eV on W), from the harmonic vibrations at Γ and the Born charges, with those charges from Berry phases, and with the electronic permittivity in HSE06", "program": "dft", "known_error": "In our tests of r²SCAN on 200 measured infrared and Raman lines of 41 crystals, half of the frequencies were within 1.6% and nine in ten within 7%, soft ones worst, but no intensity was compared with a measurement; none of those tests was on a magnet."}, "notes": ["In our tests HSE06's electronic permittivity was 5% below the measured one in MnO, and 7 to 25% below PBEsol+U's in four oxides.", "By symmetry, the optical modes are 12Ag + 12Bg, seen in Raman spectra alone; and 17Au + 16Bu, seen in infrared spectra alone.", "Only a few kinds of bond are examined in naming a mode's motion, so it may also stretch others.", "The magnetic order has less symmetry than the atoms, and the modes are averaged over its domains, so any splitting that it causes is left out.", "The lines are at their harmonic, transverse frequencies. Stability away from Γ wasn't calculated. Intensities are areas, averaged over directions and for a mole of the formula as it's written. A relative one has the largest as 100, and is null where symmetry forbids the line. Brackets give the direction of the field that is absorbed. Only the main shares of the kinetic energy are given.", "The values leave out spin–orbit coupling.", "The remaining notes are on the crystal's structure and ground state.", "A non-collinear magnetic order, of which none was calculated, may be lower.", "The gap in r²SCAN+U may be too narrow, but a U on Mo or W can also open a gap in a crystal that is really a metal.", "The magnetic orders were compared without spin–orbit coupling, which is strong on W, and can change which is lowest.", "r²SCAN+U can choose the wrong magnetic order, or give one to a crystal that really has none."], "caution": "The crystal's structure or ground state is in some doubt; see the notes after the results.", "structure": {"cell": {"a": 5.483, "b": 5.69, "c": 9.558, "beta": 124.64}, "sites": [["Ca", "4e", 0.266, 0.0522, 0.7528], ["Ta", "2a", 0, 0, 0], ["W", "2d", 0.5, 0, 0.5], ["O", "4e", 0.1418, 0.0389, 0.2418], ["O", "4e", 0.2481, 0.7132, 0.0568], ["O", "4e", 0.3393, 0.1934, 0.0464]], "relaxed_in": "r²SCAN+U (U = 3 eV on W)", "starting_structure": "a calculated one from the Alexandria database"}, "values": {"infrared_active_lines": 33, "strongest_line_cm-1": 554, "its_intensity_km_per_mol": 1658, "total_intensity_km_per_mol": 11268, "highest_polar_longitudinal_frequency_cm-1": 717, "lines": [{"frequency_cm-1": 87, "symmetry": "Au (∥ b)", "relative_intensity": 0, "raman_active": false, "kinetic_energy": "Ta 47%, W 28%, O 16%"}, {"frequency_cm-1": 96, "symmetry": "Bu (⊥ b)", "relative_intensity": 1, "raman_active": false, "kinetic_energy": "Ta 44%, W 39%, O 16%"}, {"frequency_cm-1": 124, "symmetry": "Au (∥ b)", "relative_intensity": 0, "raman_active": false, "kinetic_energy": "W 52%, Ta 40%"}, {"frequency_cm-1": 132, "symmetry": "Au (∥ b)", "relative_intensity": 0, "raman_active": false, "kinetic_energy": "Ca 39%, W 34%, Ta 20%"}, {"frequency_cm-1": 133, "symmetry": "Bu (⊥ b)", "relative_intensity": 4, "raman_active": false, "kinetic_energy": "Ca 42%, W 24%, Ta 24%"}, {"frequency_cm-1": 144, "symmetry": "Ag", "relative_intensity": null, "raman_active": true, "kinetic_energy": "O 51%, Ca 49%"}, {"frequency_cm-1": 154, "symmetry": "Bg", "relative_intensity": null, "raman_active": true, "kinetic_energy": "O 61%, Ca 39%"}, {"frequency_cm-1": 156, "symmetry": "Ag", "relative_intensity": null, "raman_active": true, "kinetic_energy": "O 55%, Ca 45%"}, {"frequency_cm-1": 158, "symmetry": "Au (∥ b)", "relative_intensity": 1, "raman_active": false, "kinetic_energy": "Ca 70%, W 22%"}, {"frequency_cm-1": 162, "symmetry": "Bu (⊥ b)", "relative_intensity": 15, "raman_active": false, "kinetic_energy": "Ca 62%, W 20%"}, {"frequency_cm-1": 175, "symmetry": "Au (∥ b)", "relative_intensity": 2, "raman_active": false, "kinetic_energy": "Ta 40%, W 33%, O 19%"}, {"frequency_cm-1": 186, "symmetry": "Ag", "relative_intensity": null, "raman_active": true, "kinetic_energy": "Ca 93%"}, {"frequency_cm-1": 187, "symmetry": "Bu (⊥ b)", "relative_intensity": 11, "raman_active": false, "kinetic_energy": "Ca 57%, W 26%"}, {"frequency_cm-1": 194, "symmetry": "Bg", "relative_intensity": null, "raman_active": true, "kinetic_energy": "Ca 61%, O 39%"}, {"frequency_cm-1": 200, "symmetry": "Au (∥ b)", "relative_intensity": 6, "raman_active": false, "kinetic_energy": "Ca 66%, W 25%"}, {"frequency_cm-1": 212, "symmetry": "Bu (⊥ b)", "relative_intensity": 8, "raman_active": false, "kinetic_energy": "W 44%, Ta 43%"}, {"frequency_cm-1": 213, "symmetry": "Bg", "relative_intensity": null, "raman_active": true, "kinetic_energy": "O 54%, Ca 46%"}, {"frequency_cm-1": 218, "symmetry": "Bu (⊥ b)", "relative_intensity": 8, "raman_active": false, "kinetic_energy": "Ta 39%, W 34%"}, {"frequency_cm-1": 223, "symmetry": "Au (∥ b)", "relative_intensity": 1, "raman_active": false, "kinetic_energy": "Ta 45%, W 30%, O 15%"}, {"frequency_cm-1": 225, "symmetry": "Bg", "relative_intensity": null, "raman_active": true, "kinetic_energy": "Ca 62%, O 38%"}, {"frequency_cm-1": 241, "symmetry": "Au (∥ b)", "relative_intensity": 3, "raman_active": false, "kinetic_energy": "O 74%"}, {"frequency_cm-1": 249, "symmetry": "Bg", "relative_intensity": null, "raman_active": true, "kinetic_energy": "Ca 57%, O 43%"}, {"frequency_cm-1": 255, "symmetry": "Bu (⊥ b)", "relative_intensity": 14, "raman_active": false, "kinetic_energy": "O 42%, Ca 33%, W 16%"}, {"frequency_cm-1": 257, "symmetry": "Ag", "relative_intensity": null, "raman_active": true, "kinetic_energy": "O 52%, Ca 48%"}, {"frequency_cm-1": 258, "symmetry": "Ag", "relative_intensity": null, "raman_active": true, "kinetic_energy": "Ca 53%, O 47%"}, {"frequency_cm-1": 269, "symmetry": "Au (∥ b)", "relative_intensity": 3, "raman_active": false, "kinetic_energy": "O 69%, Ca 21%"}, {"frequency_cm-1": 274, "symmetry": "Bu (⊥ b)", "relative_intensity": 35, "raman_active": false, "kinetic_energy": "O 75%, Ta 18%"}, {"frequency_cm-1": 300, "symmetry": "Bu (⊥ b)", "relative_intensity": 21, "raman_active": false, "kinetic_energy": "O 55%, Ca 25%, Ta 19%"}, {"frequency_cm-1": 304, "symmetry": "Au (∥ b)", "relative_intensity": 0, "raman_active": false, "kinetic_energy": "O 45%, Ca 36%"}, {"frequency_cm-1": 313, "symmetry": "Au (∥ b)", "relative_intensity": 79, "raman_active": false, "kinetic_energy": "O 76%"}, {"frequency_cm-1": 313, "symmetry": "Ag", "relative_intensity": null, "raman_active": true, "kinetic_energy": "O 92%"}, {"frequency_cm-1": 328, "symmetry": "Bu (⊥ b)", "relative_intensity": 26, "raman_active": false, "kinetic_energy": "O 68%"}, {"frequency_cm-1": 330, "symmetry": "Bg", "relative_intensity": null, "raman_active": true, "kinetic_energy": "O 76%, Ca 24%"}, {"frequency_cm-1": 342, "symmetry": "Au (∥ b)", "relative_intensity": 0, "raman_active": false, "kinetic_energy": "O 83%"}, {"frequency_cm-1": 349, "symmetry": "Bu (⊥ b)", "relative_intensity": 46, "raman_active": false, "kinetic_energy": "O 85%"}, {"frequency_cm-1": 363, "symmetry": "Ag", "relative_intensity": null, "raman_active": true, "kinetic_energy": "O 96%"}, {"frequency_cm-1": 372, "symmetry": "Bu (⊥ b)", "relative_intensity": 60, "raman_active": false, "kinetic_energy": "O 89%"}, {"frequency_cm-1": 374, "symmetry": "Bg", "relative_intensity": null, "raman_active": true, "kinetic_energy": "O 94%"}, {"frequency_cm-1": 389, "symmetry": "Au (∥ b)", "relative_intensity": 16, "raman_active": false, "kinetic_energy": "O 90%"}, {"frequency_cm-1": 407, "symmetry": "Bu (⊥ b)", "relative_intensity": 4, "raman_active": false, "kinetic_energy": "O 91%"}, {"frequency_cm-1": 419, "symmetry": "Ag", "relative_intensity": null, "raman_active": true, "kinetic_energy": "O 100%"}, {"frequency_cm-1": 426, "symmetry": "Bg", "relative_intensity": null, "raman_active": true, "kinetic_energy": "O 98%"}, {"frequency_cm-1": 428, "symmetry": "Ag", "relative_intensity": null, "raman_active": true, "kinetic_energy": "O 100%"}, {"frequency_cm-1": 448, "symmetry": "Au (∥ b)", "relative_intensity": 4, "raman_active": false, "kinetic_energy": "O 85%"}, {"frequency_cm-1": 453, "symmetry": "Bg", "relative_intensity": null, "raman_active": true, "kinetic_energy": "O 100%"}, {"frequency_cm-1": 534, "symmetry": "Bu (⊥ b)", "relative_intensity": 18, "raman_active": false, "kinetic_energy": "O 97%", "motion": "stretches Ta–O and W–O"}, {"frequency_cm-1": 536, "symmetry": "Au (∥ b)", "relative_intensity": 79, "raman_active": false, "kinetic_energy": "O 97%", "motion": "stretches Ta–O and W–O"}, {"frequency_cm-1": 545, "symmetry": "Au (∥ b)", "relative_intensity": 14, "raman_active": false, "kinetic_energy": "O 97%", "motion": "stretches Ta–O and W–O"}, {"frequency_cm-1": 554, "symmetry": "Bu (⊥ b)", "relative_intensity": 100, "raman_active": false, "kinetic_energy": "O 98%", "motion": "stretches Ta–O and W–O"}, {"frequency_cm-1": 566, "symmetry": "Au (∥ b)", "relative_intensity": 24, "raman_active": false, "kinetic_energy": "O 97%", "motion": "stretches W–O and Ta–O"}, {"frequency_cm-1": 569, "symmetry": "Bu (⊥ b)", "relative_intensity": 76, "raman_active": false, "kinetic_energy": "O 97%", "motion": "stretches W–O and Ta–O"}, {"frequency_cm-1": 643, "symmetry": "Ag", "relative_intensity": null, "raman_active": true, "kinetic_energy": "O 100%", "motion": "stretches W–O and Ta–O"}, {"frequency_cm-1": 650, "symmetry": "Bg", "relative_intensity": null, "raman_active": true, "kinetic_energy": "O 100%", "motion": "stretches Ta–O and W–O"}, {"frequency_cm-1": 662, "symmetry": "Ag", "relative_intensity": null, "raman_active": true, "kinetic_energy": "O 100%", "motion": "stretches W–O and Ta–O"}, {"frequency_cm-1": 741, "symmetry": "Bg", "relative_intensity": null, "raman_active": true, "kinetic_energy": "O 99%", "motion": "stretches W–O and Ta–O"}, {"frequency_cm-1": 793, "symmetry": "Bg", "relative_intensity": null, "raman_active": true, "kinetic_energy": "O 100%", "motion": "stretches Ta–O and W–O"}, {"frequency_cm-1": 795, "symmetry": "Ag", "relative_intensity": null, "raman_active": true, "kinetic_energy": "O 100%", "motion": "stretches Ta–O and W–O"}]}, "ground_state": {"method": "r²SCAN+U", "program": "dft", "energy_above_hull_meV_per_atom": 65, "magnetic_order": "antiferromagnetic"}, "notes_on_the_results": {"notes": ["The Born charges, as means over directions and each element's atoms, are 2.52 for Ca, 7.25 for Ta, 3.11 for W and −2.57 for O. A line's dipole needn't follow from the mean Born charges, since their principal values run from −4.56 to −1.48 for O.", "The remaining notes are on the crystal's structure and ground state.", "The lowest calculated mixture of competing phases rests on the fitted energy of W, with which that metal's compounds are usually off by 0.1 eV for each of its atoms, and seldom by over 0.3. Alloys and other metal-rich compounds of W are left out in r²SCAN+U, and one of them might lower the mixture.", "In rougher runs, whose k-points may differ, another magnetic order lies only 1.1 meV per W above the one that is given, and has a gap in r²SCAN+U that is about 0.3 eV narrower.", "The ground state's band edges weren't searched for again with spin–orbit coupling, so its gap with that may be too wide."]}, "run_times": {"this_property": ["r²SCAN+U finite-difference Γ-point phonons with their ground state (40 atoms, 36 k-points, spin-polarised): 47 min on 16 vCPUs (Intel Xeon).", "r²SCAN+U single point with Berry-phase polarisation, 61 runs (40 atoms, 72 k-points, spin-polarised): 36 s to 3.8 min each on 16 vCPUs, summing to 2.0 h.", "HSE06 single point (40 atoms, 12 k-points, spin-polarised): 2.0 min on 16 vCPUs (Intel Xeon).", "HSE06 DFPT permittivity and Born charges with their ground state (40 atoms, 12 k-points, further k-points of its own for the field's response, spin-polarised): 20 min on 32 vCPUs (AMD EPYC).", "Together these used 56 vCPU-hours."]}}